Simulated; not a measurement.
{"formula": "LiSr2CuP2", "space_group": "P-6m2", "property": "spin–orbit splittings at the band edges", "method": {"name": "r²SCAN with spin–orbit coupling", "program": "dft", "known_error": "In our tests on 11 semiconductors with no atom heavier than tellurium, r²SCAN's split-off energies were typically 5% under the measured ones (in Carrier and Wei, arXiv:cond-mat/0403409), while its gaps are usually too narrow, and its spin splittings have had only one test against measurement (Sakano et al., arXiv:1205.3005)."}, "notes": ["The bands, and so the gap, were made self-consistent with spin–orbit coupling, with no atom moved.", "Coordinates of k are in the reciprocal axes of the conventional cell."], "values": {"r²SCAN_gap_without_the_coupling_eV": 0.89, "r²SCAN_gap_with_the_coupling_eV": 0.87, "valence_top_at": "Γ", "conduction_bottom_at": "near k = (0.5, 0, 0.33)", "valence_spin_splitting_meV": 0, "valence_spin_splitting_coefficient_α_eV_Å": "under 0.05", "conduction_spin_splitting_meV": 4}, "structure": {"cell": {"a": 4.221, "c": 8.291}, "sites": [["Li", "1a", 0, 0, 0], ["Sr", "2h", "1/3", "2/3", 0.2496], ["Cu", "1f", "2/3", "1/3", 0.5], ["P", "1b", 0, 0, 0.5], ["P", "1e", "2/3", "1/3", 0]], "relaxed_in": "r²SCAN", "starting_structure": "a calculated one from the Open Quantum Materials Database"}, "ground_state": {"method": "r²SCAN", "program": "dft", "energy_above_hull_meV_per_atom": 20, "magnetic_order": "none"}, "notes_on_the_results": {"notes": ["Without the coupling, neither edge is a threefold level that lies clear of the other bands, so no split-off energy is given.", "Spins at the valence edge: the band's two branches lie within 1 meV of each other. Near Γ they have no splitting that is linear in k, or one with a coefficient under 0.05 eV Å.", "Spins at the conduction edge: the band's two branches lie 3.9 meV apart. The edge lies 0.126 Å⁻¹ from L, where time reversal makes them meet, and 16 meV lower than the band there. That is more than the splitting, so the edge has been moved by something else, and no linear coefficient describes it.", "The remaining notes are on the crystal's structure and ground state.", "At its size, the gap in r²SCAN is typically 20 to 40% too narrow, by our tests, and can be under half the real one."]}, "run_times": {"this_property": ["r²SCAN+SOC single point with band energies (6 atoms, 196 k-points, with a search for the band edges over many further k-points): 9 s on 16 vCPUs (AMD EPYC)."]}}